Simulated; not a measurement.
{"formula": "VCrMnSi", "space_group": "F-43m", "property": "band gap", "method": {"name": "HSE06, without phonons or spin–orbit coupling", "program": "dft", "known_error": "In our tests HSE06 closed several narrow gaps, of up to 0.3 eV, and an optical one of 0.75 eV. A zero can also be false where the real crystal has a lower symmetry."}, "notes": ["The remaining notes are on the crystal's structure and ground state.", "r²SCAN puts the magnetic metals Cr, Fe and Co too low in energy beside many of their compounds, so one that has been made can seem unstable, most of all where that element is among its competing phases.", "r²SCAN can give a metal moments that are too large, or that the real one lacks, and can choose the wrong order."], "caution": "Some of these results are doubtful; see the notes after them.", "values": {"band_gap_eV": 0.0}, "structure": {"cell": {"a": 5.728}, "sites": [["V", "4a", 0, 0, 0], ["Cr", "4c", 0.25, 0.25, 0.25], ["Mn", "4d", 0.75, 0.75, 0.75], ["Si", "4b", 0.5, 0.5, 0.5]], "relaxed_in": "r²SCAN", "starting_structure": "a calculated one from the Open Quantum Materials Database"}, "ground_state": {"method": "r²SCAN", "program": "dft", "energy_above_hull_meV_per_atom": 16, "band_gap_eV": 0.0, "magnetic_order": "ferrimagnetic"}, "notes_on_the_results": {"notes": ["Neither spin has a gap at the Fermi level in HSE06.", "HSE06's result is from a start with a U on the d or f orbitals (but none in the result), which ends 40 meV per atom below the usual start, with no atom moved.", "The moments change markedly in HSE06: one on Mn is 3.30 μB, against 1.48 μB in r²SCAN.", "In a metal a hybrid usually overstates the moments of d electrons, so the larger moment needn't be the right one."]}, "run_times": {"this_property": ["HSE06 single point with band energies, 2 runs (4 atoms, 7×7×7 k-mesh, bands at 7 k-points, spin-polarised): 21 s each on 16 vCPUs (AMD EPYC).", "HSE06 single point (4 atoms, 7×7×7 k-mesh, spin-polarised): 16 s on 16 vCPUs (AMD EPYC).", "Together these used 15 vCPU-minutes."]}}